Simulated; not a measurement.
{"formula": "ZnPuF6·3H2O", "space_group": "C2/c", "property": "effective masses", "method": {"name": "r²SCAN without spin–orbit coupling or phonons, as the bare bands' conductivity masses, averaged over each edge's carriers at 300 K", "program": "The DFT code and BoltzTraP2 26.3.1"}, "notes": ["A carrier's mass is the harmonic mean over directions.", "The distance to the next band is the least at one k-point, among the states within 0.1 eV of the edge.", "The masses are averaged over magnetic domains.", "A density-of-states mass is that of one band with both spins which would hold as many carriers.", "The moments are held in their order, which a real crystal may have lost at 300 K. Another order, even of nearly the same energy, can halve or double a heavy mass.", "Values are capped at 50 mₑ. A heavier mass is only rough, and the interpolation's noise can make it far too light.", "In reality an actinide's 5f bands are much changed by spin–orbit coupling and by correlation, which are left out, so the figures for any edge that is made of them are only a rough guide.", "Coordinates of k are in the reciprocal axes of the conventional cell.", "The remaining notes are on the crystal's structure and ground state.", "A partly filled 5f shell has several states in r²SCAN, and a calculation can end in one that is up to 0.1 eV per atom above the lowest, with another gap and another ranking of the magnetic orders.", "r²SCAN puts the filled 5f levels of plutonium too high and the empty ones too low, so the real gap may be much wider than r²SCAN's, as it was by 1.5 to 2 eV in our tests of three dioxides.", "r²SCAN can choose the wrong magnetic order, or give one to a crystal that really has none."], "caution": "Some of these results are doubtful; see the notes after them.", "values": {"electron_mass_mₑ": "over 50", "electron_masses_by_direction_mₑ": {"at 2° from c": 27, "at 2° from the normal to the bc plane": "over 50", "along b": "over 50"}, "electron_density_of_states_mass_mₑ": 21, "effective_density_of_conduction_states_at_300_K_per_cm3": 2.4e+21, "conduction_bottom_at": "near k = (0.4, 0.26, −0.22)", "distance_to_the_next_conduction_band_of_its_spin_eV": 0.0, "distance_to_the_conduction_bottom_of_the_other_spin_eV": 0.97, "hole_mass_mₑ": 23, "hole_masses_by_direction_mₑ": {"at 3° from a": 17, "at 3° from the normal to the ab plane": 26, "along b": 31}, "hole_density_of_states_mass_mₑ": 11, "effective_density_of_valence_states_at_300_K_per_cm3": 9.1e+20, "valence_top_at": "near k = (0.88, 0.01, −0.13)", "distance_to_the_next_valence_band_of_its_spin_eV": 0.0, "distance_to_the_valence_top_of_the_other_spin_eV": 0.84}, "structure": {"cell": {"a": 12.041, "b": 6.928, "c": 7.88, "beta": 92.55}, "sites": [["Zn", "4c", 0.25, 0.25, 0], ["Pu", "4e", 0, 0.018, 0.25], ["O", "4e", 0, 0.375, 0.25], ["O", "8f", 0.1785, 0.4831, 0.5707], ["H", "8f", 0.0567, 0.4528, 0.1987], ["H", "8f", 0.1434, 0.3823, 0.5013], ["H", "8f", 0.2291, 0.4171, 0.6526], ["F", "8f", 0.0691, 0.1331, 0.5087], ["F", "8f", 0.1204, 0.2098, 0.8377], ["F", "8f", 0.1711, 0.1441, 0.2014]], "relaxed_in": "r²SCAN", "starting_structure": "a calculated one from the Open Quantum Materials Database"}, "ground_state": {"method": "r²SCAN", "program": "dft", "energy_above_hull_meV_per_atom": 0, "magnetic_order": "ferromagnetic", "kind_of_order_is_decided_in_this_method": false}, "notes_on_the_results": {"notes": ["The conduction band comes within 0.02 eV of its bottom at a point near k = (0.88, 0.01, −0.13) too.", "Electrons, whose edge lies at a point near k = (0.4, 0.26, −0.22): 27.2 mₑ at 2° from c, 130 at 2° from the normal to the bc plane and 340 along b, with a harmonic mean of 63. Their band comes within 0.02 eV of that edge at a point near k = (0.88, 0.01, −0.13), where the gap counts as direct. Their density-of-states mass, that of one band with both spins which would hold as many carriers as all their valleys do, is 21.0 mₑ. At the edge's own wavevector, the next band of its spin lies 0.06 eV higher. Among the states within 0.1 eV of the edge, that vertical distance falls to zero. The other spin's edge lies about 0.97 eV higher.", "The gap of these bands, 1.87 eV, is well under HSE06's, 3.97, so their edges may be other states than the real ones, or have other shapes.", "The remaining notes are on the crystal's structure and ground state.", "The ground state's moments on plutonium are the spins alone, without the orbital moments that spin–orbit coupling brings. The real moments on plutonium, and their order, may be quite different, or they may vanish.", "The magnetic order is undecided, since the lowest states are too close to rank with confidence.", "A distortion to a lower symmetry strains the crystal by up to 0.7% and shifts atoms by up to 0.07 Å, which is averaged out in the structure that is given."], "on_the_method": {"known_error": "We have no test on magnets or on bands as narrow as its electrons' and holes', whose masses depend strongly on the functional, and whose real carriers often hop as small polarons."}}, "run_times": {"this_property": ["r²SCAN single point with band energies, 5 runs (34 atoms, 144 k-points, spin-polarised): from 2.8 min (bands at 2 k-points) to 7.0 min (bands at 320 k-points) on 16 vCPUs (Intel Xeon), summing to 25 min.", "BoltzTraP2, band interpolation and Boltzmann transport (34 atoms, 13 bands, 356 irreducible k-points): 8 s on 4 vCPUs (AMD EPYC).", "Together these used 6.6 vCPU-hours."]}}